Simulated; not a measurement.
{"formula": "Re2O5(SO4)2", "space_group": "Pba2", "property": "electronic permittivity and Born charges", "method": {"name": "HSE06 perturbation theory, with the ions held, on the structure from r²SCAN+rVV10", "program": "dft", "known_error": "In our tests of HSE06 on 19 crystals without moments, the electronic permittivity was typically 2% from the measured one, and at worst 35% too low."}, "notes": ["The indices and the reflectance, at normal incidence, hold well below the gap and above the vibrations, and the polarisability is by Clausius and Mossotti's relation. A single permittivity is a mean over directions, and the single index and the reflectance follow from the mean electronic permittivity. The principal indices are listed lowest first, and the birefringence is their spread.", "Tensors have x along a and y in the plane of a and b, and a Born tensor is that of the atom at its site's listed position, with a row for each direction of the field. An element's sites are numbered in the structure's order.", "The structure's stability wasn't tested in HSE06.", "The values leave out spin–orbit coupling.", "The remaining notes are on the crystal's structure and ground state.", "The gap in r²SCAN+rVV10 is typically 20 to 30% too narrow, by our tests.", "With spin–orbit coupling a gap in r²SCAN+rVV10 is usually too narrow, so it needn't be nearer the real one than the gap without."], "values": {"electronic_permittivity": 3.01, "refractive_index": 1.74, "principal_refractive_indices": [1.646, 1.754, 1.804], "birefringence": 0.157, "reflectance_below_the_gap": 0.072, "electronic_polarisability_Å3_per_formula_unit": 22.6, "electronic_permittivity_tensor": [[3.07, 0, 0], [0, 3.25, 0], [0, 0, 2.71]], "born_charges_e": [{"site": "Re", "mean": 5.36, "tensor": [[6.31, 0.95, 0.5], [1.76, 6.15, 1.18], [0.54, 0.17, 3.61]]}, {"site": "S", "mean": 4.08, "tensor": [[3.46, -2.13, -0.57], [-0.22, 4.77, 0.25], [0.33, 0.2, 4.0]]}, {"site": "O1", "mean": -2.25, "tensor": [[-3.75, -2.22, 0], [-2.81, -2.45, 0], [0, 0, -0.55]]}, {"site": "O2", "mean": -1.65, "tensor": [[-2.52, 0.62, 0.67], [0.64, -1.16, -0.4], [0.61, -0.17, -1.28]]}, {"site": "O3", "mean": -0.82, "tensor": [[-0.67, 0.1, -0.12], [0.37, -1.44, 0.2], [-0.27, 0.34, -0.35]]}, {"site": "O4", "mean": -2.04, "tensor": [[-1.77, 1.64, 1.43], [1.35, -2.72, -1.74], [0.71, -0.97, -1.63]]}, {"site": "O5", "mean": -1.2, "tensor": [[-0.8, 0.42, -0.06], [0.15, -0.94, 0.04], [-0.28, 0.09, -1.87]]}, {"site": "O6", "mean": -0.9, "tensor": [[-1.15, -0.3, -0.51], [-0.14, -0.66, -0.4], [-0.49, -0.39, -0.9]]}, {"site": "O7", "mean": -1.69, "tensor": [[-0.98, 0.47, -0.1], [-0.34, -2.76, 1.14], [0.07, 0.74, -1.31]]}]}, "structure": {"cell": {"a": 8.336, "b": 9.63, "c": 5.871}, "sites": [["Re", "4c", 0.1794, 0.1073, 0], ["S", "4c", 0.1358, 0.8244, 0.3337], ["O", "2a", 0, 0, 0.9217], ["O", "4c", 0.0375, 0.1463, 0.3068], ["O", "4c", 0.1101, 0.258, 0.8959], ["O", "4c", 0.159, 0.6868, 0.1973], ["O", "4c", 0.1808, 0.8062, 0.5639], ["O", "4c", 0.1929, 0.5506, 0.7995], ["O", "4c", 0.2328, 0.9294, 0.2096]], "relaxed_in": "r²SCAN+rVV10", "starting_structure": "a measured one from the Crystallography Open Database"}, "ground_state": {"method": "r²SCAN+rVV10", "program": "dft", "energy_above_hull_meV_per_atom": 0, "magnetic_order": "none"}, "notes_on_the_results": {"notes": ["Light that passes straight through the layers has indices of 1.754 and 1.804, which differ by 0.050."]}, "run_times": {"this_property": ["HSE06 single point (34 atoms, 12 k-points): 50 s on 16 vCPUs (Intel Xeon).", "HSE06 DFPT permittivity and Born charges with their ground state (34 atoms, 12 k-points, further k-points of its own for the field's response): 1.7 min on 32 vCPUs (Intel Xeon).", "Together these used 68 vCPU-minutes."]}}